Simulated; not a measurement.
{"material": "amorphous B₀.₅Ba₀.₅O₀.₉₁N₀.₂₃ on GaN", "family": "amorphous insulators on GaN and silicon carbide", "design": {"channel": "GaN", "host": "Ba", "guest": "B", "share": 0.5, "nitrogen": 0.2}, "what": "one cell of amorphous B₀.₅Ba₀.₅O₀.₉₁N₀.₂₃", "formula": "Ba26B26N12O47", "method": "Quenched from the melt with the learned potential PET-MAD, which also gave the vibrations, and relaxed with its cell in r²SCAN (our DFT code). The gap with vibrations is from one snapshot, so its difference from the gap at rest is noisy. A gap is at Γ. It passes over one filled level for every 20 anions, and up to as many empty ones that are spread over fewer than ten atoms. The optical permittivity is from r²SCAN in VASP.", "check_against_measurements": {"summary": "Barriers for holes were compared with 18 photoemission values from three groups, mostly of simple oxides on GaN. A change of insulator within one group's values was 0.63 eV off, against 1.03 eV for predicting no change, but among the metal oxides alone it was hardly better than predicting no change. Barriers for electrons failed the same check (1.6 eV off, no better than no change), and oxynitrides, the interface's own dipole and the other properties are unchecked.", "properties": {"barrier for holes": {"bar": "missed, with an error in a change of 0.63 eV, where 0.5 was allowed and predicting no change gives 1.03", "least_change_taken_as_resolved": "0.65 eV"}}, "failed": {"barrier for electrons": "an error in a change of 1.63 eV, against a bar of 0.50 and 1.60 for predicting no change"}}, "known_limit": "Against 12 measured cases on GaN and SiC, ten of this method's conduction edges were within about 0.8 eV, as often high as low. MgO's was about 3 eV too low, and that of an oxide of Al and Ti 1.5 eV too high. So a change in the barrier for electrons between insulators was no better than predicting none.", "caveats": ["By our own rule, a cell is partly crystallised if its cations' strongest Bragg peak is over half a perfect crystal's. Glassy ones have 0.15 to 0.4 of it, and some lie between.", "The hybrid's gaps of these glasses can miss those of real films by about 2 eV either way. Silica's is 9.9 eV against a measured 8.9 (Afanas'ev and Stesmans, 2000), and MgO's barriers on GaN are 2.3 eV for holes and 0.1 for electrons, against a measured 1.2 and 2.8 (Supardan and colleagues, 2019)."], "quench_ps": 13.8, "partly_crystallised": false, "density_g_cm3": 3.673, "optical_permittivity_zz": 2.736, "gap_ev": {"r2scan": 3.128, "hse06": 3.929, "dielectric_dependent_pbe0": 5.569, "dielectric_dependent_pbe0_with_vibrations": 5.591}, "cations": {"B": {"anions_around": 2.5, "median_bond_angstrom": 1.36}, "Ba": {"anions_around": 6.077, "median_bond_angstrom": 2.742}}, "largest_force_left_ev_angstrom": 0.429, "structure_from_learned_potential": {"lattice_angstrom": [[13.071, 0.0, 0.0], [0.0, 13.071, 0.0], [0.0, 0.0, 13.071]], "sites_fractional": [["B", 0.8984, 0.4498, 0.2302], ["O", 0.7682, 0.987, 0.0543], ["N", 0.2589, 0.0564, 0.0513], ["Ba", 0.0873, 0.8276, 0.0178], ["Ba", 0.2305, 0.9594, 0.66], ["Ba", 0.0121, 0.6517, 0.3113], ["Ba", 0.5527, 0.1201, 0.5832], ["N", 0.5233, 0.8391, 0.5202], ["O", 0.1014, 0.9551, 0.5126], ["O", 0.2405, 0.4778, 0.0432], ["Ba", 0.3794, 0.6327, 0.5449], ["N", 0.9573, 0.624, 0.6595], ["B", 0.9862, 0.3589, 0.387], ["O", 0.0471, 0.9016, 0.7687], ["B", 0.9995, 0.4109, 0.8369], ["O", 0.1955, 0.5386, 0.3109], ["O", 0.4486, 0.9545, 0.8319], ["O", 0.2531, 0.1582, 0.703], ["Ba", 0.2566, 0.647, 0.1367], ["Ba", 0.9145, 0.5709, 0.0343], ["Ba", 0.774, 0.509, 0.7741], ["O", 0.8241, 0.9967, 0.821], ["O", 0.6296, 0.7784, 0.9654], ["O", 0.4958, 0.9287, 0.1635], ["O", 0.6024, 0.6319, 0.2528], ["O", 0.8537, 0.5463, 0.2222], ["B", 0.6086, 0.2972, 0.3572], ["Ba", 0.5996, 0.6029, 0.0573], ["B", 0.5723, 0.4447, 0.572], ["O", 0.0474, 0.3236, 0.8055], ["Ba", 0.8009, 0.3079, 0.5126], ["N", 0.7696, 0.8084, 0.8413], ["Ba", 0.8719, 0.2097, 0.8396], ["Ba", 0.3763, 0.186, 0.1776], ["B", 0.8246, 0.909, 0.0606], ["B", 0.9997, 0.5717, 0.734], ["Ba", 0.7269, 0.5553, 0.3825], ["B", 0.5145, 0.6814, 0.2711], ["B", 0.1277, 0.8979, 0.4246], ["O", 0.7025, 0.3453, 0.3403], ["N", 0.9622, 0.4322, 0.3203], ["O", 0.3845, 0.2614, 0.623], ["N", 0.4265, 0.5789, 0.7299], ["B", 0.9037, 0.584, 0.5652], ["O", 0.2476, 0.2563, 0.303], ["Ba", 0.1388, 0.3701, 0.1966], ["B", 0.314, 0.1848, 0.6233], ["B", 0.5433, 0.0104, 0.1469], ["O", 0.7514, 0.6447, 0.9321], ["O", 0.9102, 0.4125, 0.8901], ["O", 0.886, 0.8348, 0.0675], ["B", 0.8173, 0.0313, 0.5961], ["B", 0.7149, 0.7439, 0.917], ["O", 0.5903, 0.2558, 0.4533], ["B", 0.6648, 0.3283, 0.9339], ["O", 0.4927, 0.7239, 0.3723], ["N", 0.0428, 0.5132, 0.8041], ["B", 0.0325, 0.9859, 0.8135], ["N", 0.2389, 0.485, 0.4978], ["O", 0.3015, 0.3798, 0.8999], ["O", 0.2642, 0.298, 0.0577], ["O", 0.1822, 0.9461, 0.3497], ["Ba", 0.7264, 0.2547, 0.1626], ["B", 0.3565, 0.0912, 0.4454], ["O", 0.0619, 0.6672, 0.1194], ["Ba", 0.9809, 0.8111, 0.5765], ["O", 0.5376, 0.2893, 0.2799], ["Ba", 0.1265, 0.1298, 0.3945], ["O", 0.8094, 0.126, 0.6085], ["B", 0.2721, 0.3864, 0.0008], ["B", 0.4931, 0.9532, 0.7393], ["N", 0.3068, 0.1226, 0.5266], ["Ba", 0.678, 0.8083, 0.6411], ["Ba", 0.4538, 0.3686, 0.7785], ["O", 0.5792, 0.0968, 0.1232], ["O", 0.8213, 0.9364, 0.5786], ["B", 0.6663, 0.3155, 0.7008], ["O", 0.8921, 0.3814, 0.1518], ["B", 0.5584, 0.7579, 0.4542], ["B", 0.2147, 0.511, 0.4044], ["O", 0.6454, 0.7074, 0.4756], ["B", 0.8008, 0.9029, 0.8336], ["N", 0.007, 0.2886, 0.4565], ["B", 0.4497, 0.6084, 0.8223], ["O", 0.0947, 0.7981, 0.4176], ["O", 0.0348, 0.0705, 0.8596], ["O", 0.8667, 0.4866, 0.5695], ["O", 0.594, 0.9732, 0.7218], ["Ba", 0.2344, 0.5754, 0.8623], ["O", 0.2606, 0.8746, 0.1326], ["O", 0.8924, 0.6497, 0.4851], ["Ba", 0.2031, 0.1905, 0.8969], ["O", 0.7687, 0.3183, 0.719], ["O", 0.2424, 0.7355, 0.9541], ["O", 0.3345, 0.8352, 0.5379], ["N", 0.6261, 0.4079, 0.6477], ["Ba", 0.0921, 0.3889, 0.6083], ["O", 0.5209, 0.485, 0.4999], ["N", 0.7028, 0.2402, 0.9621], ["B", 0.2596, 0.9675, 0.0959], ["O", 0.4292, 0.9401, 0.6502], ["O", 0.4389, 0.6975, 0.2009], ["B", 0.4301, 0.8685, 0.564], ["O", 0.6269, 0.4172, 0.9109], ["Ba", 0.3882, 0.33, 0.4271], ["O", 0.6031, 0.2382, 0.7283], ["Ba", 0.3592, 0.8689, 0.3169], ["O", 0.4566, 0.6292, 0.9185], ["Ba", 0.4174, 0.8274, 0.9797], ["Ba", 0.6333, 0.0484, 0.9115], ["O", 0.4059, 0.0637, 0.367]]}, "structure_after_r2scan": {"lattice_angstrom": [[13.042, -0.213, -0.375], [-0.213, 13.224, -0.062], [-0.375, -0.062, 12.522]], "sites_fractional": [["B", 0.8756, 0.4611, 0.2283], ["O", 0.9371, 0.1517, 0.0677], ["N", 0.2439, 0.0485, 0.0402], ["Ba", 0.0466, 0.8035, 0.9993], ["Ba", 0.258, 0.9539, 0.6792], ["Ba", 0.9878, 0.6626, 0.3206], ["Ba", 0.5885, 0.0704, 0.5494], ["N", 0.5425, 0.861, 0.5025], ["O", 0.0952, 0.9542, 0.5425], ["O", 0.1814, 0.4714, 0.0408], ["Ba", 0.4173, 0.6201, 0.5654], ["N", 0.926, 0.6106, 0.6571], ["B", 0.9577, 0.3863, 0.3948], ["O", 0.0877, 0.8922, 0.7883], ["B", 0.996, 0.3927, 0.8012], ["O", 0.1655, 0.5445, 0.3246], ["O", 0.4451, 0.9388, 0.8247], ["O", 0.266, 0.1437, 0.7426], ["Ba", 0.2378, 0.6405, 0.1443], ["Ba", 0.967, 0.5237, 0.022], ["Ba", 0.7545, 0.5053, 0.7671], ["O", 0.7933, 0.0094, 0.8912], ["O", 0.7226, 0.6892, 0.8188], ["O", 0.4673, 0.9815, 0.1738], ["O", 0.5919, 0.6571, 0.2136], ["O", 0.8216, 0.5418, 0.1883], ["B", 0.587, 0.2835, 0.3527], ["Ba", 0.6787, 0.6227, 0.0425], ["B", 0.5773, 0.4075, 0.5906], ["O", 0.0386, 0.3018, 0.7854], ["Ba", 0.7826, 0.3065, 0.5099], ["N", 0.8499, 0.8317, 0.8349], ["Ba", 0.8682, 0.2014, 0.8491], ["Ba", 0.3478, 0.1737, 0.1927], ["B", 0.9522, 0.0575, 0.0768], ["B", 0.9878, 0.5508, 0.7102], ["Ba", 0.6945, 0.5505, 0.3686], ["B", 0.5117, 0.7146, 0.2346], ["B", 0.119, 0.8979, 0.4509], ["O", 0.6801, 0.3288, 0.3253], ["N", 0.9089, 0.4612, 0.3419], ["O", 0.3191, 0.2929, 0.6499], ["N", 0.4341, 0.5609, 0.7668], ["B", 0.8522, 0.5957, 0.5621], ["O", 0.2264, 0.2383, 0.3282], ["Ba", 0.1117, 0.3575, 0.2286], ["B", 0.2989, 0.1907, 0.6547], ["B", 0.5532, 0.0217, 0.1559], ["O", 0.8671, 0.6735, 0.9405], ["O", 0.905, 0.4017, 0.8493], ["O", 0.9674, 0.9655, 0.0893], ["B", 0.8228, 0.0199, 0.505], ["B", 0.8131, 0.7288, 0.8657], ["O", 0.5844, 0.2419, 0.455], ["B", 0.672, 0.3499, 0.9557], ["O", 0.5137, 0.7716, 0.3325], ["N", 0.0496, 0.4862, 0.7618], ["B", 0.0487, 0.9763, 0.8069], ["N", 0.2628, 0.4921, 0.5018], ["O", 0.2889, 0.3807, 0.9245], ["O", 0.2331, 0.3034, 0.0825], ["O", 0.1741, 0.9473, 0.3765], ["Ba", 0.7674, 0.2369, 0.1704], ["B", 0.3479, 0.0934, 0.4738], ["O", 0.0493, 0.6664, 0.1348], ["Ba", 0.9752, 0.8086, 0.6059], ["O", 0.4999, 0.2815, 0.2865], ["Ba", 0.1048, 0.1211, 0.4171], ["O", 0.815, 0.1018, 0.455], ["B", 0.2372, 0.3867, 0.0174], ["B", 0.501, 0.9398, 0.7375], ["N", 0.3045, 0.1301, 0.5557], ["Ba", 0.6937, 0.7957, 0.6451], ["Ba", 0.4467, 0.3564, 0.81], ["O", 0.6345, 0.0649, 0.1276], ["O", 0.8224, 0.9388, 0.5579], ["B", 0.632, 0.2508, 0.7012], ["O", 0.9065, 0.386, 0.1605], ["B", 0.5548, 0.7714, 0.4377], ["B", 0.2132, 0.5209, 0.4141], ["O", 0.5948, 0.6868, 0.4819], ["B", 0.8204, 0.9214, 0.8653], ["N", 0.0002, 0.3107, 0.4463], ["B", 0.4745, 0.6179, 0.8462], ["O", 0.0821, 0.7993, 0.4414], ["O", 0.0162, 0.0623, 0.8254], ["O", 0.7878, 0.5114, 0.5615], ["O", 0.6048, 0.9456, 0.7371], ["Ba", 0.2366, 0.5606, 0.8493], ["O", 0.2289, 0.8722, 0.1292], ["O", 0.8471, 0.6711, 0.4889], ["Ba", 0.175, 0.1896, 0.9099], ["O", 0.7244, 0.2086, 0.6861], ["O", 0.2274, 0.7118, 0.9538], ["O", 0.3605, 0.8125, 0.5372], ["N", 0.6187, 0.3592, 0.6725], ["Ba", 0.1349, 0.3662, 0.6092], ["O", 0.5376, 0.462, 0.517], ["N", 0.6984, 0.2564, 0.9681], ["B", 0.2314, 0.962, 0.0875], ["O", 0.4461, 0.9469, 0.6352], ["O", 0.4242, 0.729, 0.1726], ["B", 0.4501, 0.8678, 0.5539], ["O", 0.6439, 0.442, 0.94], ["Ba", 0.3808, 0.3192, 0.4471], ["O", 0.5507, 0.197, 0.7371], ["Ba", 0.3436, 0.8771, 0.3196], ["O", 0.5056, 0.6724, 0.928], ["Ba", 0.3852, 0.8256, 0.9899], ["Ba", 0.6053, 0.0758, 0.8959], ["O", 0.3985, 0.062, 0.3971]]}, "run_times": ["r²SCAN and HSE06 on the channel's crystal in our DFT code (4 atoms): 11 s on 16 vCPUs (Intel Xeon).", "melt, quench and vibrations of the glass with PET-MAD, 6 runs (111 atoms): 1,633 to 2,477 s each on 4 vCPUs (AMD EPYC).", "r²SCAN relaxation of the glass in our DFT code, 6 runs (111 atoms): 252 to 804 s each on 16 vCPUs (AMD EPYC, Intel Xeon).", "levels of the glass in our DFT code, once with HSE06 and twice with dielectric-dependent PBE0, 6 runs (111 atoms): 382 to 798 s each on 16 vCPUs (Intel Xeon).", "melt and quench of the insulator on the channel with PET-MAD, 10 runs (296 atoms): 1,240 to 1,896 s each on 16 vCPUs (AMD EPYC).", "r²SCAN relaxation of the stack in our DFT code, 10 runs (386 atoms): 571 to 1,729 s each on 16 vCPUs (AMD EPYC, Intel Xeon)."]}